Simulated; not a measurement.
{"formula": "TbO2", "space_group": "Fm-3m", "property": "relaxed structure and ground state", "method": {"name": "r²SCAN", "program": "dft", "in_general": "The crystal is relaxed with density functional theory in a plane-wave PAW code, using r²SCAN, a meta-GGA functional, with spin. DFT starts from a learned potential's guess (PET-MAD or PET-OMat) where that lies near the starting structure, and from the starting structure too where the guess goes far. A few collinear magnetic orders are tried wherever a moment survives, and the relaxation keeps the starting symmetry unless such an order lowers it. All this is at 0 K, for perfectly ordered crystals, without zero-point energy, spin–orbit coupling, a Hubbard U or long-range dispersion forces.", "caveats": ["Its ground states have the 4f electrons of Tb in the valence, without multiplets, so a moment is a spin moment alone."]}, "structure": {"cell": {"a": 5.265}, "sites": [["Tb", "4a", 0, 0, 0], ["O", "8c", 0.25, 0.25, 0.25]], "relaxed_in": "r²SCAN", "starting_structure": "a calculated one from the Materials Project", "before_relaxation": {"space_group": "Fm-3m", "cell": {"a": 5.472}, "sites": [["Tb", "4a", 0, 0, 0], ["O", "8c", 0.25, 0.25, 0.25]]}}, "values": {"volume_Å3_per_atom": 12.16, "density_g_per_cm3": 8.69, "formation_energy_eV_per_atom": -3.382, "band_gap_eV": 1.09, "least_direct_gap_eV": 1.13, "magnetic_order": "antiferromagnetic", "net_spin_moment_μB_per_formula_unit": 0.0, "largest_atomic_spin_moment_μB": 6.4}, "notes_on_the_results": {"notes": ["Relaxed TbO₂: space group Fm-3m, 3 atoms in the primitive cell, 12.16 Å³ per atom, 8.69 g/cm³", "Neighbours: Tb has 8 O at 2.28 Å [TbO₈ cube]. O has 4 Tb at 2.28 Å. The shortest Tb–Tb distance is 3.72 Å.", "Formation energy: −3.382 eV per atom, from hcp Tb (space group P6_3/mmc, antiferromagnetic in r²SCAN) and O₂ molecules.", "Tb's 4f electrons are in the valence, without spin–orbit coupling or multiplets, so its moment is a spin moment alone.", "Magnetism: antiferromagnetic, with no net moment. Spins are opposed in half of the Tb–Tb pairs at 3.72 Å and in all at 5.26 Å. The spins form alternating (111) layers, 3.0 Å apart. The moments within atomic spheres, whose radii are about 0.4 of each atom's shortest bond and so grow with it, are Tb ±6.40, O ±0.11 μB.", "This is the lowest state found from five collinear starts. On the structure relaxed from parallel spins, rougher runs with fewer k-points give the states these energies in meV per Tb, by the share of Tb–Tb pairs that are opposed: this order (half at 3.72 Å and all at 5.26 Å), −7.3; 2/3 at 3.72 Å and 1/3 at 5.26 Å, −3.2; 1/3 at 3.72 Å and 1/3 at 5.26 Å, −1.6; 2/3 at 3.72 Å and none at 5.26 Å, −0.4; parallel, 0. With the full k-points, and relaxed only where that promised a gain, this state lies 7.2 meV per Tb below parallel spins. This order promised next to none, so its structure is the one to which the parallel start relaxed.", "Band gap (r²SCAN): 1.09 eV, indirect. The least direct gap is 1.13 eV. That is in the zone of the magnetic cell, which is twice as large as the crystal's primitive cell and folds its bands."]}, "run_times": {"this_calculation": ["The learned potential PET-OMat, first guess at the structure, which DFT may not use (3 atoms): 10 s on 4 vCPUs (Intel Xeon).", "r²SCAN single point, 10 runs (spin-polarised): from 3 s (3 atoms, 7×7×7 k-mesh, light settings) to 17 s (6 atoms, 512 k-points) on 4 vCPUs (Intel Xeon), summing to 96 s.", "r²SCAN relaxation (3 atoms, 432 k-points, spin-polarised, 8 steps): 23 s on 4 vCPUs (Intel Xeon).", "r²SCAN single point with band energies, 3 runs (6 atoms, 512 k-points, spin-polarised): from 14 s (bands at 42 k-points) to 19 s (bands at 30 k-points) on 4 vCPUs, summing to 48 s.", "Together these used 12 vCPU-minutes."]}}